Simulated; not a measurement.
{"formula": "BaTiO3", "space_group": "Pm-3m", "property": "the elastic constants, and the bulk, shear and Young's moduli", "method": {"name": "small strains, starting from the crystal as relaxed in PBE", "program": "our DFT code", "run_in": "PBE", "as_run": ["Our DFT code strained the relaxed crystal, in PBE."], "in_general": "The cell is strained slightly along each independent direction, its atoms are relaxed, and the elastic constants are read from the stresses, in the ground state's own method and magnetic order. The moduli are Hill's means for a dense polycrystal at 0 K. They say how a perfect crystal gives at first, and nothing of when it yields or breaks. Our DFT code, VASP or ABINIT gives the forces and stresses, and our own scripts fit the constants to them. Outside our DFT code they also relax the atoms, and they correct VASP's stress for its cutoff."}, "notes": ["Our DFT code strained the relaxed crystal, in PBE."], "structure": {"cell": {"a": 4.019}, "sites": [["Ba", "1a", 0, 0, 0], ["Ti", "1b", 0.5, 0.5, 0.5], ["O", "3c", 0, 0.5, 0.5]], "relaxed_in": "PBE", "starting_structure": "a calculated one from the Materials Project"}, "values": {"bulk_modulus_in_GPa": 163, "shear_modulus_in_GPa": 106, "Young's_modulus_in_GPa": 262}, "notes_on_the_results": {"notes": ["Elastic constants in GPa (atoms relaxed under strains of about 1%): C₁₁ = 282, C₁₂ = 103, C₄₄ = 119.", "A polycrystal, by Hill's mean: bulk modulus 163 GPa, shear modulus 106 GPa, Young's modulus 262 GPa, Poisson's ratio 0.23."]}, "run_times": {"this_calculation": ["Our DFT code, PBE relaxation in a fixed cell for the elastic constants, 2 runs (5 atoms, 7×7×7 k-mesh, 1 step): 2 s each on 4 vCPUs (AMD EPYC)."]}}